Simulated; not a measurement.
{"formula": "TeO2", "space_group": "P-1", "property": "large polarons", "method": {"name": "r²SCAN, by Fröhlich's model and Feynman's solution of it, from the band masses, the Born charges and the vibrations at Γ", "program": "dft", "known_error": "In our tests on six simple semiconductors and halides, the electrons' coupling lay within 20% of the value that follows from measurements in five (listed by Devreese, arXiv:cond-mat/0004497) and was half of it in CuCl (whose measured phonon we took from memory), and holes, edges of d or f bands and compounds of Pb, Bi or Po weren't tested."}, "notes": ["Spin–orbit coupling is left out. Where an edge is made of the levels of Te, other than s levels, it can change that carrier's mass severalfold, and the other values change with the mass.", "Masses are in electron masses, at the polar phonons' energy from each band edge, and α is the Fröhlich coupling. The model leaves out short-range forces, which can trap a carrier whatever its α.", "Here k is in the reciprocal vectors of the cell that is given.", "The remaining notes are on the crystal's structure and ground state.", "The gap in r²SCAN is typically 20 to 30% too narrow, by our tests."], "caution": "The crystal's structure or ground state is in some doubt; see the notes after the results.", "values": {"electron_frohlich_coupling": 2.32, "electron_polaron_binding_meV": 139, "electron_polaron_mass_m_e": 1.5, "hole_frohlich_coupling": 4.28, "hole_polaron_binding_meV": 264, "hole_polaron_mass_m_e": 11, "mean_longitudinal_polar_phonon_meV": 59}, "structure": {"cell": {"a": 5.794, "b": 7.071, "c": 7.866, "alpha": 73.79, "beta": 93.96, "gamma": 69.18}, "sites": [["Te", "2i", 0.0424, 0.4615, 0.2504], ["Te", "2i", 0.2472, 0.8218, 0.9763], ["Te", "2i", 0.3876, 0.8699, 0.4121], ["O", "2i", -0.0259, 0.8538, 0.1124], ["O", "2i", 0.0949, 0.1718, 0.2648], ["O", "2i", 0.2548, 0.497, 0.0793], ["O", "2i", 0.282, 0.4056, 0.4534], ["O", "2i", 0.3924, 0.9833, 0.6323], ["O", "2i", 0.4647, 0.8177, 0.1709]], "relaxed_in": "r²SCAN", "starting_structure": "a calculated one from the Open Quantum Materials Database"}, "ground_state": {"method": "r²SCAN", "program": "dft", "energy_above_hull_meV_per_atom": 27, "magnetic_order": "none"}, "notes_on_the_results": {"notes": ["ε∞ is 4.61 and ε₀ is 19.0, and 1/ε∞ − 1/ε₀, as a mean over directions, is 0.157. The longitudinal polar modes that screen most lie between 30 and 93 meV. One mean stands for them only roughly.", "Electrons, at a point near k = (0.11, −0.31, 0.04): the conductivity mass is 0.92, and α uses ⟨√m⟩² = 0.88. Summed over the polar modes, α is 2.32, and with a mean phonon of 58 meV the length √(ħ/2mω) is 8.7 Å. The polaron is bound by 139 meV, and its mass is 1.5. With the band's anisotropy, the coupling adds to the polaron's mass, to first order, as α = 2.57 would in a round band. By direction and band, the masses run from about 0.47 to 1.8 or more, so one mass stands for them only roughly. Another valley at a point near k = (0.06, 0.07, 0.22), 0.05 eV further from the gap, is left out.", "Holes, at a point near k = (−0.38, 0.39, 0.32): the conductivity mass is 3.5, and α uses ⟨√m⟩² = 3.0. Summed over the polar modes, α is 4.28, and with a mean phonon of 58 meV the length √(ħ/2mω) is 4.7 Å. The polaron is bound by 264 meV, and its mass is 11. With the band's anisotropy, the coupling adds to the polaron's mass, to first order, as α = 4.77 would in a round band. By direction and band, the masses run from about 1.6 to 7.6 or more, so one mass stands for them only roughly. So heavy a carrier, with so short a length, may really be a small polaron, which this model doesn't describe. The band is no ellipsoid, and by a rough estimate its warping could change the polaron's mass by a tenth to a fifth. At 0.42 Å⁻¹ from this edge the band is still within 0.04 eV of it, so these carriers' values are rough.", "Each band within 0.12 eV of an edge is calculated out to 0.4 Å⁻¹ from it, and interpolated smoothly between the calculated directions. The conductivity mass is from the carriers' mean squared speed in those bands, by Boltzmann's weights. Their kT is set to two fifths of the phonons' energy, so that a parabolic band's current would be carried at that energy.", "For the coupling and the range of masses, a band is taken as a parabola in each direction, which understates α and the polaron's mass where it flattens further out. Where it doesn't reach the phonons' energy, the parabola is fitted where it comes nearest to that, and is rough. In the coupling, a split-off band counts by its Boltzmann factor at 300 K, or is left out if it's over 0.04 eV away and flat in some direction. A polaron's mass is the conductivity mass times the factor that Feynman's whole solution gives for the ellipsoid that best fits its band.", "The remaining notes are on the crystal's structure and ground state.", "The crystal's relaxation moved far from the starting structure.", "The crystal lies 27 meV per atom above another structure of this formula, a measured one (COD 1520934) in space group P2_12_12_1, whose strongest bonds, judged by their lengths, form a three-dimensional network.", "Another structure of this formula, a measured one (COD 1530871) in space group P4_32_12, whose strongest bonds, judged by their lengths, form a three-dimensional network, lies 26 meV per atom below the crystal."]}, "run_times": {"this_property": ["r²SCAN DFPT Γ-point phonons, permittivity and Born charges with their ground state (18 atoms, 36 k-points, further k-points of its own for the field's response): 33 s on 16 vCPUs (AMD EPYC).", "r²SCAN single point with band energies, 4 runs (18 atoms, 36 k-points): from 7 s (bands at 37 k-points) to 42 s (bands at 393 k-points) on 16 vCPUs (Intel Xeon), summing to 93 s.", "r²SCAN single point with band energies, 3 runs (18 atoms, 36 k-points, bands at 1 k-point): 15 to 19 s each on 4 vCPUs (Intel Xeon), summing to 50 s.", "r²SCAN single point with band energies (18 atoms, 36 k-points, bands at 393 k-points): 85 s on 4 vCPUs (Intel Xeon).", "Together these used 43 vCPU-minutes."]}}